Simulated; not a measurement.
{"formula": "ScCo4Ga8", "space_group": "I4/mmm", "property": "plasma frequency and Fermi velocity", "method": {"name": "r²SCAN", "program": "The DFT code and BoltzTraP2 26.3.1", "known_error": "In our tests on 28 metals, its plasma frequencies missed the measured ones by 13% in the median and were mostly too high, most of all in the magnets Fe and FeSn, at 1.7 and 2.6 times the measured."}, "notes": ["BoltzTraP2 interpolated the bands from 1014 irreducible k-points. The sums over the Fermi surface are at 300 K, without spin–orbit coupling. The plasma frequency is Drude's, unscreened. All electrons are taken to have one mean free path λ, which isn't calculated. Correlations that make electrons heavier are left out.", "These are the figures of the magnetic order that is given, and can change much with that order.", "The remaining notes are on the crystal's structure and ground state.", "r²SCAN puts the magnetic metals Cr, Fe and Co too low in energy beside many of their compounds, so one that has been made can seem unstable, most of all where that element is among its competing phases."], "caution": "The crystal's structure or ground state is in some doubt; see the notes after the results.", "structure": {"cell": {"a": 8.339, "c": 5.127}, "sites": [["Sc", "2a", 0, 0, 0], ["Co", "8f", 0.25, 0.25, 0.25], ["Ga", "8i", 0.3344, 0, 0], ["Ga", "8j", 0.2756, 0.5, 0]], "relaxed_in": "r²SCAN", "starting_structure": "a calculated one from the Alexandria database"}, "values": {"plasma_frequency_eV": 2.83, "rms_fermi_velocity_1e5_m_per_s": 2.66, "resistivity_times_mean_free_path_1e-16_ohm_m2": 18.4, "lowest_plasma_frequency_eV": 2.71, "highest_plasma_frequency_eV": 2.89, "resistivity_times_mean_free_path_along_best_axis_1e-16_ohm_m2": 18.0, "resistivity_times_mean_free_path_along_worst_axis_1e-16_ohm_m2": 19.0}, "ground_state": {"method": "r²SCAN", "program": "dft", "energy_above_hull_meV_per_atom": 56, "magnetic_order": "antiferromagnetic"}, "notes_on_the_results": {"notes": ["The plasma frequency is 2.89 eV in the ab plane and 2.71 along c, with a root mean square of 2.83. On their own k-mesh, these sums have 0.59 states per eV and atom at the Fermi level.", "The resistivity times λ is 18.0 × 10⁻¹⁶ Ω m² in the ab plane and 19.0 along c, with a harmonic mean of 18.4.", "The remaining notes are on the crystal's structure and ground state.", "DFT often gives a metal weak moments that the real one lacks, so this one's may not be real."]}, "run_times": {"this_property": ["r²SCAN single point with band energies, 12 runs (26 atoms, 250 k-points, spin-polarised): from 70 s (bands at 33 k-points) to 5.3 min (bands at 320 k-points) on 16 vCPUs, summing to 36 min.", "BoltzTraP2, band interpolation and Boltzmann transport, 5 runs (26 atoms, 28 bands): from 4 s (33 irreducible k-points) to 14 s (1,014 irreducible k-points) on 4 vCPUs (Intel Xeon), summing to 33 s.", "Together these used 9.5 vCPU-hours."]}}